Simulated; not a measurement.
{"formula": "SnCl2", "space_group": "Pnma", "property": "the gap and the moments in a hybrid functional", "method": {"name": "a hybrid functional, starting from the crystal as relaxed in r²SCAN+rVV10", "program": "dft", "settings": {"hybrid": "PBE0"}, "run_in": "PBE0", "as_run": ["The DFT code calculated the crystal as relaxed in r²SCAN+rVV10, with no atom moved, in PBE0, which has 25% exact exchange at every range, with the rest of exchange and correlation from PBE."], "in_general": "Bands and any moments are made self-consistent in the hybrid from the ground state's magnetic order, with atoms held and without spin–orbit coupling. The less a crystal screens, the more exact exchange it needs. In our tests against 125 nonmagnetic solids' measured gaps, HSE06 was mostly nearer where PBE0 gave under 5 eV, which averaged 0.5 too wide. PBE0 was nearer above. Beyond 6.5 eV both fell short. The DFT code gives the levels and the moments, and our own scripts find the band edges among them."}, "notes": ["The DFT code calculated the crystal as relaxed in r²SCAN+rVV10, with no atom moved, in PBE0, which has 25% exact exchange at every range, with the rest of exchange and correlation from PBE."], "structure": {"cell": {"a": 7.828, "b": 4.315, "c": 9.305}, "sites": [["Sn", "4c", 0.2306, 0.25, 0.0708], ["Cl", "4c", 0.0226, 0.25, 0.848], ["Cl", "4c", 0.143, 0.25, 0.4222]], "relaxed_in": "r²SCAN+rVV10", "starting_structure": "a measured one from the Crystallography Open Database"}, "values": {"band_gap_by_PBE0_in_eV": 4.6}, "notes_on_the_results": {"notes": ["Band gap (PBE0): 4.60 eV, indirect, from a point near k = (0, 0.33, 0) to the zone-boundary point k = (0.5, 0, 0.5). The least direct gap is 4.86 eV, at a point near k = (0.43, 0, 0.22). r²SCAN+rVV10's own gap is 3.37 eV, and its least direct gap is 3.60 eV. Here k is in the reciprocal axes of the conventional cell."]}, "run_times": {"this_calculation": ["PBE0 single point with band energies (12 atoms, 20 k-points, bands at 6 k-points): 37 s on 16 vCPUs (AMD EPYC)."]}}